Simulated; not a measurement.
{"formula": "CoAsS", "space_group": "P2_13", "property": "lattice thermal conductivity", "of": {"temperature_K": 600}, "method": {"name": "the phonons' Boltzmann equation with three-phonon, four-phonon and isotope scattering, and wave-like tunnelling between branches, on forces from r²SCAN", "program": "The DFT code, phono3py 4.13 and FourPhonon 1.3, with our own scripts for the force constants", "known_error": "In our test of r²SCAN near 300 K on 44 crystals that are bonded in three dimensions, it lay typically 13% above single crystals' measured values and 50% above polycrystals', and one in ten was off by a factor of 2."}, "notes": ["The conductivity is a mean over directions, for the perfect lattice as it is at 0 K, whether or not that survives to this temperature.", "The force constants were fitted to the forces in 90 randomly displaced supercells, with Born charges found by perturbation theory with r²SCAN.", "The strongest bonds set the cubic forces' share, which says little of a loosely held atom.", "The carriers' medians are weighted by the heat that each mode carries, and that of the free path needn't be the product of the other two. These medians follow whichever modes still carry the heat, so more scattering can raise them.", "Branches are counted from the lowest at each wavevector.", "The phonons' mesh has 729 wavevectors, and a listed mode's share of the heat is that of all its equivalent wavevectors together. The modes nearest Γ also stand for the longer waves that the mesh misses, so their shares, and those of the lowest frequencies, depend on the mesh.", "Tunnelling between branches is in the conductivity, and is left out of the shares of the heat and of the medians.", "The grains' walls are taken to scatter every phonon.", "The crystal is taken as perfectly ordered, and any mixing of its elements on one kind of site, as in a solid solution, would usually lower the conductivity, and greatly if their masses differ widely.", "Wavevectors q are in the reciprocal axes of the conventional cell.", "The remaining notes are on the crystal's structure and ground state.", "A real form can lie above another if it is made at high pressure or temperature. DFT can also misrank two forms, as r²SCAN puts rutile above anatase, and hcp Co above bcc.", "The gap in r²SCAN is typically 20 to 30% too narrow, by our tests."], "caution": "The crystal's structure or ground state is in some doubt; see the notes after the results.", "values": {"conductivity_W_per_m_K": 13, "isotopically_pure_conductivity_W_per_m_K": 13, "conductivity_in_100_nm_grains_W_per_m_K": 8.8, "frequency_below_which_heat_is_carried_in_100_nm_grains_cm-1": {"50%": 117, "90%": 202}, "percent_of_heat_by_the_lowest_three_branches_in_100_nm_grains": 72, "lattice_thermal_diffusivity_mm2_per_s": 4.8, "isochoric_heat_capacity_MJ_per_m3_K": 2.79, "heat_carriers": {"median_free_path_nm": 42, "median_speed_km_per_s": 3.7, "median_lifetime_ps": 11, "percent_of_heat_capacity_that_carries_half_the_heat": 1.9}, "frequency_below_which_heat_is_carried_cm-1": {"50%": 106, "90%": 181}, "percent_of_heat_by_frequency_cm-1": {"0 to 50": 14, "50 to 75": 17, "75 to 100": 14, "100 to 125": 21, "125 to 150": 15, "150 to 175": 6, "175 to 200": 5, "200 to 225": 2, "225 to 250": 1, "over 250": 4}, "percent_of_heat_by_branch": {"1": 32, "2": 25, "3": 23, "4": 5, "5": 4, "6": 2, "7 to 36": 10}, "modes_that_carry_the_most_heat": [{"branch": 3, "at": "q = (1/9, 1/9, 0)", "equivalent_wavevectors": 12, "frequency_cm-1": 63, "speed_km_per_s": 6.5, "lifetime_ps": 20, "percent_of_heat": 3.9}, {"branch": 1, "at": "q = (1/9, 1/9, 0)", "equivalent_wavevectors": 12, "frequency_cm-1": 37, "speed_km_per_s": 4.0, "lifetime_ps": 50, "percent_of_heat": 3.8}, {"branch": 2, "at": "q = (1/9, 0, 0)", "equivalent_wavevectors": 6, "frequency_cm-1": 27, "speed_km_per_s": 4.0, "lifetime_ps": 71, "percent_of_heat": 3.1}, {"branch": 1, "at": "q = (1/9, 0, 0)", "equivalent_wavevectors": 6, "frequency_cm-1": 26, "speed_km_per_s": 3.9, "lifetime_ps": 67, "percent_of_heat": 2.9}, {"branch": 3, "at": "q = (1/9, 0, 0)", "equivalent_wavevectors": 6, "frequency_cm-1": 49, "speed_km_per_s": 7.1, "lifetime_ps": 19, "percent_of_heat": 2.7}, {"branch": 3, "at": "q = (2/9, 1/9, 1/9)", "equivalent_wavevectors": 24, "frequency_cm-1": 106, "speed_km_per_s": 5.9, "lifetime_ps": 11, "percent_of_heat": 2.7}, {"branch": 3, "at": "q = (1/9, 1/9, 1/9)", "equivalent_wavevectors": 8, "frequency_cm-1": 75, "speed_km_per_s": 6.2, "lifetime_ps": 19, "percent_of_heat": 2.1}, {"branch": 3, "at": "q = (2/9, 2/9, 1/9)", "equivalent_wavevectors": 24, "frequency_cm-1": 125, "speed_km_per_s": 5.3, "lifetime_ps": 11, "percent_of_heat": 2.0}], "heat_capacity_weighted_anharmonic_linewidth_percent_of_frequency": 0.59, "cubic_forces_at_classical_thermal_displacements_percent_of_harmonic": 16, "four_phonon_percent_of_heat_carrying_phonons_scattering": 5, "tunnelling_percent_of_conductivity": 1}, "structure": {"cell": {"a": 5.561}, "sites": [["Co", "4a", 0.0065, 0.0065, 0.0065], ["As", "4a", 0.3798, 0.3798, 0.3798], ["S", "4a", 0.6176, 0.6176, 0.6176]], "relaxed_in": "r²SCAN", "starting_structure": "a calculated one from the Materials Project"}, "ground_state": {"method": "r²SCAN", "program": "dft", "energy_above_hull_meV_per_atom": 12, "magnetic_order": "none"}, "notes_on_the_results": {"notes": ["The conductivity would be 8% higher without four-phonon scattering, and 1% lower in the relaxation-time approximation.", "Our own correction for the longest sound waves, which phono3py's mesh samples poorly, gives 9% of the conductivity.", "By the fitted force constants, the lowest optical mode at Γ is 165 cm⁻¹, with 57% of its kinetic energy on As, 29% on Co and 14% on S; and the lowest mode of the waves that double the cell, at X, is 110 cm⁻¹, moving the atoms mostly across the wavevector, with 53% of its kinetic energy on As, 32% on Co and 15% on S. A mode can be low because its atoms are heavy, so these shares needn't show which atom is held most loosely.", "A separate calculation of its harmonic spectrum, by frozen waves, found no imaginary mode at its own wavevectors.", "The remaining notes are on the crystal's structure and ground state.", "The crystal lies 12 meV per atom above another structure of this formula, one from the Materials Project in space group Pmn2_1."]}, "run_times": {"this_property": ["Drawing of randomly displaced supercells: 1 s on 4 vCPUs (AMD EPYC).", "r²SCAN single point, 92 runs: from 9 s (36 atoms, 18 k-points) to 37 s (60 atoms, 18 k-points) on 16 vCPUs (AMD EPYC), summing to 31 min.", "r²SCAN single point, 2 runs (36 atoms, 9 k-points): 21 s each on 4 vCPUs (AMD EPYC).", "r²SCAN DFPT permittivity and Born charges with their ground state (12 atoms, 128 k-points, further k-points of its own for the field's response): 23 s on 16 vCPUs (AMD EPYC).", "phono3py and FourPhonon, phonon Boltzmann transport with three-phonon scattering and randomly sampled four-phonon processes, after a fit of force constants to given forces (12 atoms, 729 three-phonon q-points): 3.1 min on 16 vCPUs (AMD EPYC).", "Together these used 9.2 vCPU-hours."]}}